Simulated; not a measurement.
{"formula": "C12H14CaN8", "space_group": "P2_1/c", "property": "relaxed structure and formation energy", "method": {"name": "r²SCAN+rVV10", "program": "dft", "known_error": "On molecular and organic crystals with hydrogen in our tests, none with a Hubbard U, it put 14 formation energies 0.1 eV per atom below their measured enthalpies, and made volumes 5% too small, on average. Its competing phases and elements may have used one too. Put on one zero, their energies agreed within 0.13 meV per atom in nine of ten, but about one magnetic run in fifty ended in another state."}, "notes": ["The hull is built from a list of measured and predicted phases of these elements, in the same method. Most of those were relaxed by a learned potential and then loosely by DFT, which in a few left the potential's cell as it was.", "The formation energy leaves out zero-point energy, which matters with so much hydrogen, and in our tests those of compounds rich in N–H bonds lay 0.06 to 0.19 eV per atom below their measured enthalpies.", "An organic compound can lie far above the hull and still keep, since its bonds change only over high barriers.", "The groups are judged by their atoms' distances, and leave out bonds to metals.", "A label such as C1 counts that element's sites, in the structure's order.", "The formation energy is relative to fcc Ca, graphite, N₂ molecules and H₂ molecules.", "Our list of phases has no other structure of this formula, so none was compared.", "The gap in r²SCAN+rVV10 is typically 20 to 30% too narrow, by our tests."], "values": {"formation_energy_eV_per_atom": -0.158, "energy_above_hull_meV_per_atom": 163, "cohesive_energy_eV_per_atom": 4.89, "band_gap_eV": 4.33, "gap_is_direct": false, "least_direct_gap_eV": 4.39, "density_g_per_cm3": 1.47, "volume_Å3_per_atom": 10.03, "magnetic_order": "none", "covalent_groups_of_non_metals_per_formula_unit": {"C3H3N2": 2, "C3H4N2": 2}, "dimensions_of_bonding": 2, "is_polar": false, "nearest_neighbours_Å": {"N–H": 1.02, "C–H": 1.08, "C–N": 1.32, "Ca–N": 2.46}, "neighbours": {"Ca": "6 N (4 at 2.46 and 2 at 2.47 Å) [CaN₆ octahedron]", "C1 and C5": "1 H at 1.08 Å and 2 N at 1.32 to 1.35 Å (N–C–N 111 to 115°)", "C2, C3, C4 and C6": "1 H at 1.08 Å, 1 N at 1.37 to 1.38 Å and 1 C at 1.37 to 1.38 Å (N–C–C 106 to 110°)", "N1, N2 and N3": "2 C at 1.32 to 1.38 Å (104 to 106° apart) and 1 Ca at 2.46 to 2.47 Å", "N4": "1 H at 1.02 Å and 2 C at 1.35 and 1.37 Å (C–N–C 108°)", "H1, H2, H3, H4, H5 and H7": "1 C at 1.08 Å", "H6": "1 N at 1.02 Å, facing 1 N at 2.55 Å (N–H···N 148°)"}, "lowest_mixture_of_other_formulas": [{"formula": "NH3", "space_group": "P2_13", "share_of_atoms": 0.457, "formation_energy_eV_per_atom": -0.365, "structure_is_from": "the Materials Project"}, {"formula": "C", "share_of_atoms": 0.286}, {"formula": "C3H6N6", "space_group": "P2_1/c", "share_of_atoms": 0.143, "formation_energy_eV_per_atom": -0.23}, {"formula": "CaCN2", "space_group": "R-3m", "share_of_atoms": 0.114, "formation_energy_eV_per_atom": -1.057, "structure_is_from": "the Materials Project"}], "energy_above_that_mixture_meV_per_atom": 163}, "structure": {"cell": {"a": 8.862, "b": 8.554, "c": 10.191, "beta": 114.61}, "sites": [["Ca", "2a", 0, 0, 0], ["C", "4e", 0.0912, 0.2216, 0.7619], ["C", "4e", 0.1972, 0.0658, 0.3729], ["C", "4e", 0.2081, 0.1784, 0.4734], ["C", "4e", 0.2797, 0.6949, 0.1713], ["C", "4e", 0.3627, 0.6623, 0.5402], ["C", "4e", 0.4308, 0.6371, 0.1881], ["N", "4e", 0.1222, 0.1301, 0.2374], ["N", "4e", 0.14, 0.1849, 0.9019], ["N", "4e", 0.2387, 0.6791, 0.5791], ["N", "4e", 0.4815, 0.7297, 0.1044], ["H", "4e", 0.032, 0.1384, 0.6758], ["H", "4e", 0.1968, 0.654, 0.2171], ["H", "4e", 0.2385, 0.5544, 0.889], ["H", "4e", 0.2581, 0.1704, 0.5895], ["H", "4e", 0.3696, 0.574, 0.4674], ["H", "4e", 0.4154, 0.2101, 0.4143], ["H", "4e", 0.5057, 0.5407, 0.249]], "relaxed_in": "r²SCAN+rVV10", "before_relaxation": {"source": "a measured one from the Crystallography Open Database", "space_group": "P2_1/c", "cell": {"a": 9.013, "b": 8.668, "c": 10.313, "beta": 114.68}, "sites": [["Ca", "2a", 0, 0, 0], ["C", "4e", 0.0864, 0.2225, 0.7578], ["C", "4e", 0.1972, 0.0709, 0.3666], ["C", "4e", 0.2026, 0.183, 0.4637], ["C", "4e", 0.2815, 0.7037, 0.1677], ["C", "4e", 0.3624, 0.6552, 0.5451], ["C", "4e", 0.4268, 0.6496, 0.1859], ["N", "4e", 0.1206, 0.1385, 0.2322], ["N", "4e", 0.1321, 0.1834, 0.8966], ["N", "4e", 0.2402, 0.671, 0.5788], ["N", "4e", 0.4779, 0.7412, 0.1082], ["H", "4e", 0.0331, 0.1529, 0.6844], ["H", "4e", 0.2168, 0.6622, 0.2095], ["H", "4e", 0.2367, 0.5295, 0.8869], ["H", "4e", 0.2485, 0.1691, 0.5621], ["H", "4e", 0.3684, 0.5796, 0.4835], ["H", "4e", 0.4308, 0.2339, 0.3993], ["H", "4e", 0.4817, 0.5655, 0.2412]]}}, "measured": ["Measured at 140 K: a = 9.013 Å, b = 8.668 Å, c = 10.313 Å and β = 114.68° (Zurawski et al., Dalton transactions, 2012; COD 7018484). The relaxed volume is 4.1% smaller. In the measured cell, the relaxed fractional coordinates put every atom but H within 0.12 Å of its measured place, and every H within 0.33 Å. A measured place of H is often rough, above all where it was found with X-rays, which hardly see H and put it too near the atom that it is bonded to."], "notes_on_the_results": {"notes": ["DFT reaches this structure both by itself and after a learned potential has taken the relaxation's first steps. No distortion of lower symmetry was looked for, except any that an order of spins or orbitals brings, so the crystal may be unstable against one.", "The strongest bonds, judged by their lengths, form layers, and the shortest contact between those is C–H at 2.18 Å. Between atoms other than H it is C–N at 3.10 Å.", "No moments survive from a start with parallel spins.", "The band gap is indirect, from Γ to a point near k = (0.16, 0, −0.54). The least direct gap lies at Γ. Here k is in the reciprocal axes of the conventional cell."]}, "run_times": {"relaxation_and_ground_state": ["The learned potential PET-MAD, first guess at the structure, which DFT may not use (70 atoms): 28 s on 4 vCPUs (Intel Xeon).", "r²SCAN+rVV10 single point, 2 runs (70 atoms, 16 k-points, spin-polarised): 20 to 22 s each on 16 vCPUs (AMD EPYC).", "r²SCAN+rVV10 relaxation, 4 runs (70 atoms): from 18 s (12 k-points, 9 steps) to 59 s (16 k-points, 13 steps) on 16 vCPUs (AMD EPYC), summing to 2.0 min.", "r²SCAN+rVV10 single point with band energies, 3 runs (70 atoms, 16 k-points): from 12 s (bands at 10 k-points) to 27 s (bands at 59 k-points) on 16 vCPUs (AMD EPYC), summing to 59 s.", "Together these used 62 vCPU-minutes."]}}